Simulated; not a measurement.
{"material": "amorphous Sc₀.₇Si₀.₃O₁.₆₅ on GaN", "family": "amorphous insulators on GaN and silicon carbide", "design": {"channel": "GaN", "host": "Sc", "guest": "Si", "share": 0.3, "nitrogen": 0}, "what": "one periodic stack of amorphous Sc₀.₇Si₀.₃O₁.₆₅ and GaN(0001), with two interfaces", "formula": "Ga120Sc30H18N120O80Si13", "method": "Quenched from the melt with the learned potential PET-MAD, and partly relaxed in r²SCAN with the channel's inner planes held. The barriers use this stack's line-up, HSE06 edges for the channel, and dielectric-dependent PBE0 edges for the vibrating glass. The channel is two mirrored halves, whose backs are capped with hydrogen and face each other across a gap.", "check_against_measurements": {"summary": "Barriers for holes were compared with 18 photoemission values from three groups, mostly of simple oxides on GaN. A change of insulator within one group's values was 0.63 eV off, against 1.03 eV for predicting no change, but among the metal oxides alone it was hardly better than predicting no change. Barriers for electrons failed the same check (1.6 eV off, no better than no change), and oxynitrides, the interface's own dipole and the other properties are unchecked.", "properties": {"barrier for holes": {"bar": "missed, with an error in a change of 0.63 eV, where 0.5 was allowed and predicting no change gives 1.03", "least_change_taken_as_resolved": "0.65 eV"}}, "failed": {"barrier for electrons": "an error in a change of 1.63 eV, against a bar of 0.50 and 1.60 for predicting no change"}}, "known_limit": "Against 12 measured cases on GaN and SiC, ten of this method's conduction edges were within about 0.8 eV, as often high as low. MgO's was about 3 eV too low, and that of an oxide of Al and Ti 1.5 eV too high. So a change in the barrier for electrons between insulators was no better than predicting none.", "caveats": ["By our own rule, a cell is partly crystallised if its cations' strongest Bragg peak is over half a perfect crystal's. Glassy ones have 0.15 to 0.4 of it, and some lie between.", "The hybrid's gaps of these glasses can miss those of real films by about 2 eV either way. Silica's is 9.9 eV against a measured 8.9 (Afanas'ev and Stesmans, 2000), and MgO's barriers on GaN are 2.3 eV for holes and 0.1 for electrons, against a measured 1.2 and 2.8 (Supardan and colleagues, 2019)."], "quench_ps": 13.8, "partly_crystallised": false, "strongest_bragg_peak_of_the_cations": 0.208, "barriers_ev": {"electrons": 2.454, "holes": 1.23}, "r2scan_gap_at_one_k_point_ev": 1.867, "largest_force_left_ev_angstrom": 0.236, "structure_from_learned_potential": {"lattice_angstrom": [[9.567, 5.524, 0.0], [-9.567, 5.524, 0.0], [0.0, 0.0, 47.173]], "sites_fractional": [["Ga", 0.001, 0.5033, 0.5946], ["Ga", 0.1686, 0.8336, 0.5958], ["Ga", 0.0045, 0.0052, 0.5963], ["Ga", 0.1659, 0.3341, 0.5918], ["Ga", 0.3396, 0.6671, 0.5949], ["Ga", 0.3334, 0.1683, 0.5954], ["Ga", 0.5013, 0.4995, 0.5915], ["Ga", 0.6706, 0.8363, 0.5923], ["Ga", 0.5023, 0.0022, 0.5965], ["Ga", 0.6662, 0.3339, 0.596], ["Ga", 0.8332, 0.6686, 0.5959], ["Ga", 0.8368, 0.171, 0.5967], ["N", 0.1723, 0.6675, 0.5816], ["N", 0.3349, 0.0013, 0.5821], ["N", 0.168, 0.1662, 0.5805], ["N", 0.3348, 0.5019, 0.5802], ["N", 0.5022, 0.8366, 0.5813], ["N", 0.4998, 0.332, 0.5807], ["N", 0.67, 0.6685, 0.5798], ["N", 0.8376, 0.005, 0.5819], ["N", 0.6686, 0.1679, 0.5824], ["N", 0.8322, 0.5016, 0.5818], ["N", 0.0016, 0.8356, 0.5824], ["N", 0.9979, 0.3356, 0.5805], ["Ga", 0.1675, 0.6667, 0.5401], ["Ga", 0.3336, 0.0001, 0.5404], ["Ga", 0.1669, 0.1657, 0.5396], ["Ga", 0.3334, 0.5008, 0.539], ["Ga", 0.4998, 0.8341, 0.5398], ["Ga", 0.4999, 0.3322, 0.5396], ["Ga", 0.668, 0.6671, 0.539], ["Ga", 0.8349, 0.0017, 0.5401], ["Ga", 0.6671, 0.1668, 0.5407], ["Ga", 0.8328, 0.5001, 0.5403], ["Ga", 0.0002, 0.8337, 0.5406], ["Ga", 0.9987, 0.3334, 0.5396], ["N", 0.0, 0.5, 0.5262], ["N", 0.1667, 0.8333, 0.5262], ["N", 0.0, 0.0, 0.5262], ["N", 0.1667, 0.3333, 0.5262], ["N", 0.3333, 0.6667, 0.5262], ["N", 0.3333, 0.1667, 0.5262], ["N", 0.5, 0.5, 0.5262], ["N", 0.6667, 0.8333, 0.5262], ["N", 0.5, 0.0, 0.5262], ["N", 0.6667, 0.3333, 0.5262], ["N", 0.8333, 0.6667, 0.5262], ["N", 0.8333, 0.1667, 0.5262], ["Ga", 0.0, 0.5, 0.4847], ["Ga", 0.1667, 0.8333, 0.4847], ["Ga", 0.0, 0.0, 0.4847], ["Ga", 0.1667, 0.3333, 0.4847], ["Ga", 0.3333, 0.6667, 0.4847], ["Ga", 0.3333, 0.1667, 0.4847], ["Ga", 0.5, 0.5, 0.4847], ["Ga", 0.6667, 0.8333, 0.4847], ["Ga", 0.5, 0.0, 0.4847], ["Ga", 0.6667, 0.3333, 0.4847], ["Ga", 0.8333, 0.6667, 0.4847], ["Ga", 0.8333, 0.1667, 0.4847], ["N", 0.1667, 0.6667, 0.4711], ["N", 0.3333, 1.0, 0.4711], ["N", 0.1667, 0.1667, 0.4711], ["N", 0.3333, 0.5, 0.4711], ["N", 0.5, 0.8333, 0.4711], ["N", 0.5, 0.3333, 0.4711], ["N", 0.6667, 0.6667, 0.4711], ["N", 0.8333, 1.0, 0.4711], ["N", 0.6667, 0.1667, 0.4711], ["N", 0.8333, 0.5, 0.4711], ["N", 0.0, 0.8333, 0.4711], ["N", 1.0, 0.3333, 0.4711], ["Ga", 0.1667, 0.6667, 0.4296], ["Ga", 0.3333, 1.0, 0.4296], ["Ga", 0.1667, 0.1667, 0.4296], ["Ga", 0.3333, 0.5, 0.4296], ["Ga", 0.5, 0.8333, 0.4296], ["Ga", 0.5, 0.3333, 0.4296], ["Ga", 0.6667, 0.6667, 0.4296], ["Ga", 0.8333, 1.0, 0.4296], ["Ga", 0.6667, 0.1667, 0.4296], ["Ga", 0.8333, 0.5, 0.4296], ["Ga", 0.0, 0.8333, 0.4296], ["Ga", 1.0, 0.3333, 0.4296], ["N", 0.0, 0.5, 0.416], ["N", 0.1667, 0.8333, 0.416], ["N", 0.0, 0.0, 0.416], ["N", 0.1667, 0.3333, 0.416], ["N", 0.3333, 0.6667, 0.416], ["N", 0.3333, 0.1667, 0.416], ["N", 0.5, 0.5, 0.416], ["N", 0.6667, 0.8333, 0.416], ["N", 0.5, 0.0, 0.416], ["N", 0.6667, 0.3333, 0.416], ["N", 0.8333, 0.6667, 0.416], ["N", 0.8333, 0.1667, 0.416], ["Ga", 0.0, 0.5, 0.3746], ["Ga", 0.1667, 0.8333, 0.3746], ["Ga", 0.0, 0.0, 0.3746], ["Ga", 0.1667, 0.3333, 0.3746], ["Ga", 0.3333, 0.6667, 0.3746], ["Ga", 0.3333, 0.1667, 0.3746], ["Ga", 0.5, 0.5, 0.3746], ["Ga", 0.6667, 0.8333, 0.3746], ["Ga", 0.5, 0.0, 0.3746], ["Ga", 0.6667, 0.3333, 0.3746], ["Ga", 0.8333, 0.6667, 0.3746], ["Ga", 0.8333, 0.1667, 0.3746], ["N", 0.1667, 0.6667, 0.361], ["N", 0.3333, 1.0, 0.361], ["N", 0.1667, 0.1667, 0.361], ["N", 0.3333, 0.5, 0.361], ["N", 0.5, 0.8333, 0.361], ["N", 0.5, 0.3333, 0.361], ["N", 0.6667, 0.6667, 0.361], ["N", 0.8333, 1.0, 0.361], ["N", 0.6667, 0.1667, 0.361], ["N", 0.8333, 0.5, 0.361], ["N", 0.0, 0.8333, 0.361], ["N", 1.0, 0.3333, 0.361], ["H", 0.3333, 1.0, 0.3394], ["H", 0.1667, 0.1667, 0.3394], ["H", 0.3333, 0.5, 0.3394], ["H", 0.5, 0.8333, 0.3394], ["H", 0.6667, 0.6667, 0.3394], ["H", 0.6667, 0.1667, 0.3394], ["H", 0.8333, 0.5, 0.3394], ["H", 0.0, 0.8333, 0.3394], ["H", 1.0, 0.3333, 0.3394], ["Ga", 0.9992, 0.5005, 0.9986], ["Ga", 0.1678, 0.829, 0.9967], ["Ga", 0.0187, 0.0085, 0.0013], ["Ga", 0.171, 0.3372, 0.0014], ["Ga", 0.3333, 0.6664, 0.0003], ["Ga", 0.3188, 0.1587, 0.0018], ["Ga", 0.5004, 0.5012, 0.0011], ["Ga", 0.671, 0.8353, 0.0031], ["Ga", 0.5012, 0.0008, 0.002], ["Ga", 0.6655, 0.3349, 0.0006], ["Ga", 0.8369, 0.6685, 0.9981], ["Ga", 0.836, 0.1675, 0.0002], ["N", 0.1661, 0.6648, 0.0133], ["N", 0.3321, 0.9987, 0.0128], ["N", 0.1676, 0.1745, 0.0176], ["N", 0.3371, 0.5033, 0.0145], ["N", 0.5005, 0.8335, 0.0146], ["N", 0.4931, 0.3284, 0.0127], ["N", 0.6699, 0.6667, 0.0135], ["N", 0.8436, 0.0021, 0.0132], ["N", 0.6684, 0.1695, 0.0138], ["N", 0.8332, 0.5004, 0.0135], ["N", 0.0052, 0.8348, 0.0123], ["N", 0.001, 0.335, 0.0127], ["Ga", 0.1663, 0.6665, 0.0545], ["Ga", 0.3323, 0.999, 0.0548], ["Ga", 0.1666, 0.1677, 0.0572], ["Ga", 0.3338, 0.5005, 0.0554], ["Ga", 0.4992, 0.8326, 0.0557], ["Ga", 0.4989, 0.3325, 0.0549], ["Ga", 0.6678, 0.6663, 0.0551], ["Ga", 0.8358, 0.001, 0.0551], ["Ga", 0.6672, 0.1675, 0.0552], ["Ga", 0.8341, 0.5005, 0.0547], ["Ga", 0.0009, 0.833, 0.0543], ["Ga", 0.0003, 0.3342, 0.0546], ["N", 0.0, 0.5, 0.0686], ["N", 0.1667, 0.8333, 0.0686], ["N", 0.0, 0.0, 0.0686], ["N", 0.1667, 0.3333, 0.0686], ["N", 0.3333, 0.6667, 0.0686], ["N", 0.3333, 0.1667, 0.0686], ["N", 0.5, 0.5, 0.0686], ["N", 0.6667, 0.8333, 0.0686], ["N", 0.5, 0.0, 0.0686], ["N", 0.6667, 0.3333, 0.0686], ["N", 0.8333, 0.6667, 0.0686], ["N", 0.8333, 0.1667, 0.0686], ["Ga", 0.0, 0.5, 0.1101], ["Ga", 0.1667, 0.8333, 0.1101], ["Ga", 0.0, 0.0, 0.1101], ["Ga", 0.1667, 0.3333, 0.1101], ["Ga", 0.3333, 0.6667, 0.1101], ["Ga", 0.3333, 0.1667, 0.1101], ["Ga", 0.5, 0.5, 0.1101], ["Ga", 0.6667, 0.8333, 0.1101], ["Ga", 0.5, 0.0, 0.1101], ["Ga", 0.6667, 0.3333, 0.1101], ["Ga", 0.8333, 0.6667, 0.1101], ["Ga", 0.8333, 0.1667, 0.1101], ["N", 0.1667, 0.6667, 0.1237], ["N", 0.3333, 1.0, 0.1237], ["N", 0.1667, 0.1667, 0.1237], ["N", 0.3333, 0.5, 0.1237], ["N", 0.5, 0.8333, 0.1237], ["N", 0.5, 0.3333, 0.1237], ["N", 0.6667, 0.6667, 0.1237], ["N", 0.8333, 1.0, 0.1237], ["N", 0.6667, 0.1667, 0.1237], ["N", 0.8333, 0.5, 0.1237], ["N", 0.0, 0.8333, 0.1237], ["N", 1.0, 0.3333, 0.1237], ["Ga", 0.1667, 0.6667, 0.1652], ["Ga", 0.3333, 1.0, 0.1652], ["Ga", 0.1667, 0.1667, 0.1652], ["Ga", 0.3333, 0.5, 0.1652], ["Ga", 0.5, 0.8333, 0.1652], ["Ga", 0.5, 0.3333, 0.1652], ["Ga", 0.6667, 0.6667, 0.1652], ["Ga", 0.8333, 1.0, 0.1652], ["Ga", 0.6667, 0.1667, 0.1652], ["Ga", 0.8333, 0.5, 0.1652], ["Ga", 0.0, 0.8333, 0.1652], ["Ga", 1.0, 0.3333, 0.1652], ["N", 0.0, 0.5, 0.1787], ["N", 0.1667, 0.8333, 0.1787], ["N", 0.0, 0.0, 0.1787], ["N", 0.1667, 0.3333, 0.1787], ["N", 0.3333, 0.6667, 0.1787], ["N", 0.3333, 0.1667, 0.1787], ["N", 0.5, 0.5, 0.1787], ["N", 0.6667, 0.8333, 0.1787], ["N", 0.5, 0.0, 0.1787], ["N", 0.6667, 0.3333, 0.1787], ["N", 0.8333, 0.6667, 0.1787], ["N", 0.8333, 0.1667, 0.1787], ["Ga", 0.0, 0.5, 0.2202], ["Ga", 0.1667, 0.8333, 0.2202], ["Ga", 0.0, 0.0, 0.2202], ["Ga", 0.1667, 0.3333, 0.2202], ["Ga", 0.3333, 0.6667, 0.2202], ["Ga", 0.3333, 0.1667, 0.2202], ["Ga", 0.5, 0.5, 0.2202], ["Ga", 0.6667, 0.8333, 0.2202], ["Ga", 0.5, 0.0, 0.2202], ["Ga", 0.6667, 0.3333, 0.2202], ["Ga", 0.8333, 0.6667, 0.2202], ["Ga", 0.8333, 0.1667, 0.2202], ["N", 0.1667, 0.6667, 0.2338], ["N", 0.3333, 1.0, 0.2338], ["N", 0.1667, 0.1667, 0.2338], ["N", 0.3333, 0.5, 0.2338], ["N", 0.5, 0.8333, 0.2338], ["N", 0.5, 0.3333, 0.2338], ["N", 0.6667, 0.6667, 0.2338], ["N", 0.8333, 1.0, 0.2338], ["N", 0.6667, 0.1667, 0.2338], ["N", 0.8333, 0.5, 0.2338], ["N", 0.0, 0.8333, 0.2338], ["N", 1.0, 0.3333, 0.2338], ["H", 0.3333, 1.0, 0.2554], ["H", 0.1667, 0.1667, 0.2554], ["H", 0.3333, 0.5, 0.2554], ["H", 0.5, 0.8333, 0.2554], ["H", 0.6667, 0.6667, 0.2554], ["H", 0.6667, 0.1667, 0.2554], ["H", 0.8333, 0.5, 0.2554], ["H", 0.0, 0.8333, 0.2554], ["H", 1.0, 0.3333, 0.2554], ["O", 0.5155, 0.6633, 0.9007], ["O", 0.6419, 0.9602, 0.9184], ["O", 0.513, 0.5245, 0.6306], ["Sc", 0.0854, 0.2937, 0.7192], ["Sc", 0.2011, 0.3037, 0.8846], ["Sc", 0.3525, 0.9324, 0.9333], ["O", 0.4562, 0.814, 0.6914], ["O", 0.3985, 0.021, 0.7959], ["Sc", 0.5516, 0.5379, 0.8755], ["O", 0.1582, 0.3453, 0.6812], ["O", 0.0425, 0.2213, 0.7996], ["O", 0.9206, 0.5785, 0.8482], ["Sc", 0.1776, 0.1935, 0.6557], ["Sc", 0.7753, 0.8894, 0.841], ["O", 0.9451, 0.9644, 0.8155], ["O", 0.0994, 0.18, 0.8517], ["O", 0.5898, 0.6543, 0.6752], ["Sc", 0.2412, 0.8926, 0.7647], ["Si", 0.9036, 0.2323, 0.794], ["O", 0.7574, 0.7104, 0.8582], ["O", 0.6153, 0.8279, 0.8154], ["O", 0.9616, 0.3844, 0.7811], ["O", 0.6597, 0.3656, 0.9615], ["O", 0.3291, 0.7307, 0.8069], ["Sc", 0.3281, 0.8214, 0.6572], ["O", 0.1919, 0.1322, 0.6969], ["O", 0.8276, 0.2398, 0.8228], ["Sc", 0.846, 0.5245, 0.9373], ["Sc", 0.1521, 0.9453, 0.7067], ["Sc", 0.6058, 0.7877, 0.7084], ["O", 0.8285, 0.6717, 0.6357], ["O", 0.8496, 0.186, 0.6361], ["O", 0.4405, 0.6207, 0.7301], ["Si", 0.5469, 0.3952, 0.9441], ["O", 0.3348, 0.641, 0.9615], ["O", 0.1977, 0.3234, 0.9637], ["Sc", 0.5706, 0.0075, 0.885], ["Sc", 0.0242, 0.365, 0.6541], ["Sc", 0.6463, 0.4845, 0.6589], ["O", 0.5265, 0.4296, 0.7389], ["O", 0.632, 0.4566, 0.9147], ["O", 0.8493, 0.666, 0.9599], ["Sc", 0.4434, 0.631, 0.8109], ["Si", 0.9988, 0.5, 0.7561], ["Sc", 0.1704, 0.5914, 0.9326], ["O", 0.0696, 0.8867, 0.751], ["O", 0.3677, 0.0872, 0.8473], ["O", 0.4133, 0.5609, 0.85], ["O", 0.526, 0.5177, 0.9606], ["O", 0.4601, 0.8628, 0.8571], ["O", 0.9997, 0.508, 0.6336], ["O", 0.454, 0.082, 0.9033], ["O", 0.6671, 0.8132, 0.6317], ["Si", 0.9991, 0.5246, 0.8715], ["Si", 0.5316, 0.6698, 0.6441], ["O", 0.6655, 0.204, 0.867], ["O", 0.325, 0.7689, 0.912], ["Sc", 0.9124, 0.8264, 0.779], ["O", 0.3532, 0.0666, 0.7362], ["O", 0.8579, 0.4562, 0.7393], ["O", 0.7753, 0.9378, 0.6849], ["O", 0.1677, 0.8053, 0.634], ["Si", 0.7847, 0.013, 0.7501], ["Si", 0.8104, 0.2162, 0.8561], ["O", 0.6372, 0.9639, 0.7334], ["Sc", 0.7507, 0.0972, 0.6719], ["Si", 0.7827, 0.5966, 0.8387], ["Si", 0.6651, 0.9952, 0.951], ["Sc", 0.9991, 0.6613, 0.6597], ["O", 0.3912, 0.2564, 0.9468], ["O", 0.1519, 0.6034, 0.8562], ["O", 0.9922, 0.5698, 0.9039], ["O", 0.3313, 0.9751, 0.6831], ["O", 0.3909, 0.6798, 0.6358], ["O", 0.7791, 0.0566, 0.8628], ["Sc", 0.4898, 0.9161, 0.8167], ["Si", 0.4191, 0.4816, 0.7477], ["O", 0.5206, 0.9943, 0.9624], ["Si", 0.2888, 0.032, 0.8179], ["O", 0.9908, 0.8233, 0.6823], ["O", 0.8158, 0.5141, 0.68], ["O", 0.8934, 0.2851, 0.6899], ["O", 0.9374, 0.3539, 0.8714], ["Sc", 0.3465, 0.6613, 0.8775], ["O", 0.7849, 0.8675, 0.7571], ["O", 0.2709, 0.3432, 0.7377], ["O", 0.214, 0.4858, 0.9027], ["O", 0.0075, 0.0173, 0.6362], ["O", 0.1602, 0.8669, 0.8147], ["O", 0.2001, 0.819, 0.9592], ["O", 0.6431, 0.4526, 0.8488], ["O", 0.4954, 0.9999, 0.636], ["Sc", 0.5069, 0.6779, 0.9407], ["O", 0.9271, 0.1272, 0.7357], ["O", 0.3077, 0.8086, 0.7375], ["O", 0.6327, 0.3266, 0.6345], ["O", 0.8192, 0.6628, 0.8073], ["O", 0.1687, 0.0713, 0.9696], ["O", 0.8018, 0.1304, 0.9623], ["Sc", 0.4644, 0.9826, 0.7155], ["O", 0.9943, 0.5004, 0.9594], ["Si", 0.0812, 0.1262, 0.8196], ["Sc", 0.478, 0.1568, 0.6577], ["Sc", 0.7659, 0.3566, 0.7043], ["O", 0.5145, 0.3211, 0.6849], ["O", 0.1524, 0.1742, 0.9168], ["Sc", 0.3849, 0.2538, 0.7192], ["Si", 0.2191, 0.2068, 0.9474], ["O", 0.0713, 0.6462, 0.7748], ["O", 0.218, 0.1232, 0.8073], ["O", 0.7772, 0.0926, 0.7796], ["O", 0.6546, 0.8488, 0.9638], ["O", 0.1124, 0.4872, 0.7355], ["O", 0.6155, 0.1461, 0.6913], ["Sc", 0.4945, 0.2344, 0.8732], ["Sc", 0.859, 0.8548, 0.6579], ["O", 0.1653, 0.6638, 0.6816], ["Sc", 0.126, 0.6743, 0.8161], ["Sc", 0.2744, 0.6491, 0.7139], ["O", 0.3955, 0.3395, 0.8822], ["O", 0.3264, 0.1726, 0.6349], ["O", 0.4172, 0.5079, 0.7812], ["O", 0.152, 0.3244, 0.6298]]}, "structure_after_r2scan": {"lattice_angstrom": [[9.567, 5.524, 0.0], [-9.567, 5.524, 0.0], [0.0, 0.0, 47.173]], "sites_fractional": [["Ga", 0.0009, 0.5029, 0.5948], ["Ga", 0.1687, 0.8336, 0.5955], ["Ga", 0.0026, 0.0037, 0.596], ["Ga", 0.1661, 0.3346, 0.5932], ["Ga", 0.3389, 0.6672, 0.5948], ["Ga", 0.3329, 0.1683, 0.5958], ["Ga", 0.5009, 0.4997, 0.5912], ["Ga", 0.6699, 0.8363, 0.5922], ["Ga", 0.5009, 0.0027, 0.5965], ["Ga", 0.6645, 0.3332, 0.5961], ["Ga", 0.8328, 0.6688, 0.5956], ["Ga", 0.8358, 0.1708, 0.5973], ["N", 0.172, 0.6673, 0.5814], ["N", 0.3343, 0.002, 0.5819], ["N", 0.1672, 0.1669, 0.581], ["N", 0.334, 0.5016, 0.5803], ["N", 0.5015, 0.8369, 0.5813], ["N", 0.4988, 0.332, 0.5806], ["N", 0.6694, 0.6688, 0.5796], ["N", 0.8366, 0.0052, 0.5819], ["N", 0.6684, 0.1681, 0.5826], ["N", 0.8317, 0.5012, 0.582], ["N", 0.0014, 0.8354, 0.5822], ["N", 0.998, 0.3347, 0.581], ["Ga", 0.1675, 0.6667, 0.5401], ["Ga", 0.3335, 0.0004, 0.5405], ["Ga", 0.167, 0.1662, 0.5399], ["Ga", 0.3329, 0.5004, 0.5392], ["Ga", 0.4997, 0.8342, 0.5399], ["Ga", 0.4997, 0.3321, 0.5396], ["Ga", 0.668, 0.6671, 0.539], ["Ga", 0.8348, 0.002, 0.5402], ["Ga", 0.6672, 0.1668, 0.5408], ["Ga", 0.8327, 0.5, 0.5404], ["Ga", 0.0002, 0.8337, 0.5405], ["Ga", 0.9989, 0.3332, 0.54], ["N", 0.0, 0.5, 0.5262], ["N", 0.1667, 0.8333, 0.5262], ["N", 0.0, 0.0, 0.5262], ["N", 0.1667, 0.3333, 0.5262], ["N", 0.3333, 0.6667, 0.5262], ["N", 0.3333, 0.1667, 0.5262], ["N", 0.5, 0.5, 0.5262], ["N", 0.6667, 0.8333, 0.5262], ["N", 0.5, 0.0, 0.5262], ["N", 0.6667, 0.3333, 0.5262], ["N", 0.8333, 0.6667, 0.5262], ["N", 0.8333, 0.1667, 0.5262], ["Ga", 0.0, 0.5, 0.4847], ["Ga", 0.1667, 0.8333, 0.4847], ["Ga", 0.0, 0.0, 0.4847], ["Ga", 0.1667, 0.3333, 0.4847], ["Ga", 0.3333, 0.6667, 0.4847], ["Ga", 0.3333, 0.1667, 0.4847], ["Ga", 0.5, 0.5, 0.4847], ["Ga", 0.6667, 0.8333, 0.4847], ["Ga", 0.5, 0.0, 0.4847], ["Ga", 0.6667, 0.3333, 0.4847], ["Ga", 0.8333, 0.6667, 0.4847], ["Ga", 0.8333, 0.1667, 0.4847], ["N", 0.1667, 0.6667, 0.4711], ["N", 0.3333, 1.0, 0.4711], ["N", 0.1667, 0.1667, 0.4711], ["N", 0.3333, 0.5, 0.4711], ["N", 0.5, 0.8333, 0.4711], ["N", 0.5, 0.3333, 0.4711], ["N", 0.6667, 0.6667, 0.4711], ["N", 0.8333, 1.0, 0.4711], ["N", 0.6667, 0.1667, 0.4711], ["N", 0.8333, 0.5, 0.4711], ["N", 0.0, 0.8333, 0.4711], ["N", 1.0, 0.3333, 0.4711], ["Ga", 0.1667, 0.6667, 0.4296], ["Ga", 0.3333, 1.0, 0.4296], ["Ga", 0.1667, 0.1667, 0.4296], ["Ga", 0.3333, 0.5, 0.4296], ["Ga", 0.5, 0.8333, 0.4296], ["Ga", 0.5, 0.3333, 0.4296], ["Ga", 0.6667, 0.6667, 0.4296], ["Ga", 0.8333, 1.0, 0.4296], ["Ga", 0.6667, 0.1667, 0.4296], ["Ga", 0.8333, 0.5, 0.4296], ["Ga", 0.0, 0.8333, 0.4296], ["Ga", 1.0, 0.3333, 0.4296], ["N", 0.0, 0.5, 0.416], ["N", 0.1667, 0.8333, 0.416], ["N", 0.0, 0.0, 0.416], ["N", 0.1667, 0.3333, 0.416], ["N", 0.3333, 0.6667, 0.416], ["N", 0.3333, 0.1667, 0.416], ["N", 0.5, 0.5, 0.416], ["N", 0.6667, 0.8333, 0.416], ["N", 0.5, 0.0, 0.416], ["N", 0.6667, 0.3333, 0.416], ["N", 0.8333, 0.6667, 0.416], ["N", 0.8333, 0.1667, 0.416], ["Ga", 0.0, 0.5, 0.3746], ["Ga", 0.1667, 0.8333, 0.3746], ["Ga", 0.0, 0.0, 0.3746], ["Ga", 0.1667, 0.3333, 0.3746], ["Ga", 0.3333, 0.6667, 0.3746], ["Ga", 0.3333, 0.1667, 0.3746], ["Ga", 0.5, 0.5, 0.3746], ["Ga", 0.6667, 0.8333, 0.3746], ["Ga", 0.5, 0.0, 0.3746], ["Ga", 0.6667, 0.3333, 0.3746], ["Ga", 0.8333, 0.6667, 0.3746], ["Ga", 0.8333, 0.1667, 0.3746], ["N", 0.1667, 0.6667, 0.361], ["N", 0.3333, 1.0, 0.361], ["N", 0.1667, 0.1667, 0.361], ["N", 0.3333, 0.5, 0.361], ["N", 0.5, 0.8333, 0.361], ["N", 0.5, 0.3333, 0.361], ["N", 0.6667, 0.6667, 0.361], ["N", 0.8333, 1.0, 0.361], ["N", 0.6667, 0.1667, 0.361], ["N", 0.8333, 0.5, 0.361], ["N", 0.0, 0.8333, 0.361], ["N", 1.0, 0.3333, 0.361], ["H", 0.3333, 1.0, 0.3394], ["H", 0.1667, 0.1667, 0.3394], ["H", 0.3333, 0.5, 0.3394], ["H", 0.5, 0.8333, 0.3394], ["H", 0.6667, 0.6667, 0.3394], ["H", 0.6667, 0.1667, 0.3394], ["H", 0.8333, 0.5, 0.3394], ["H", 0.0, 0.8333, 0.3394], ["H", 1.0, 0.3333, 0.3394], ["Ga", 0.9978, 0.4967, 0.9997], ["Ga", 0.1637, 0.8261, 0.9977], ["Ga", 0.0087, 0.0007, 0.9992], ["Ga", 0.1671, 0.331, 0.0003], ["Ga", 0.331, 0.6622, 0.9992], ["Ga", 0.3339, 0.1676, 0.0019], ["Ga", 0.4988, 0.4982, 0.0011], ["Ga", 0.6667, 0.8314, 0.0011], ["Ga", 0.4997, 0.9969, 0.0014], ["Ga", 0.6659, 0.3321, 0.0019], ["Ga", 0.8335, 0.6647, 0.9982], ["Ga", 0.8324, 0.1618, 0.9995], ["N", 0.1658, 0.6621, 0.0134], ["N", 0.3323, 0.9986, 0.0124], ["N", 0.1698, 0.1672, 0.0151], ["N", 0.3332, 0.4978, 0.0138], ["N", 0.4979, 0.8294, 0.0141], ["N", 0.4995, 0.3329, 0.0145], ["N", 0.6665, 0.6649, 0.013], ["N", 0.8378, 0.9966, 0.013], ["N", 0.6665, 0.1652, 0.0138], ["N", 0.8326, 0.4983, 0.0139], ["N", 0.0004, 0.8304, 0.0125], ["N", 0.9983, 0.3291, 0.0127], ["Ga", 0.1667, 0.6662, 0.0546], ["Ga", 0.3325, 0.9992, 0.0547], ["Ga", 0.1667, 0.1668, 0.0557], ["Ga", 0.3331, 0.4999, 0.055], ["Ga", 0.4991, 0.8321, 0.0552], ["Ga", 0.4998, 0.3335, 0.0558], ["Ga", 0.6674, 0.6666, 0.0548], ["Ga", 0.8347, 0.9998, 0.0547], ["Ga", 0.667, 0.1666, 0.0552], ["Ga", 0.8339, 0.5006, 0.055], ["Ga", 0.0002, 0.8329, 0.0542], ["Ga", 0.9997, 0.333, 0.0546], ["N", 0.0, 0.5, 0.0686], ["N", 0.1667, 0.8333, 0.0686], ["N", 0.0, 0.0, 0.0686], ["N", 0.1667, 0.3333, 0.0686], ["N", 0.3333, 0.6667, 0.0686], ["N", 0.3333, 0.1667, 0.0686], ["N", 0.5, 0.5, 0.0686], ["N", 0.6667, 0.8333, 0.0686], ["N", 0.5, 0.0, 0.0686], ["N", 0.6667, 0.3333, 0.0686], ["N", 0.8333, 0.6667, 0.0686], ["N", 0.8333, 0.1667, 0.0686], ["Ga", 0.0, 0.5, 0.1101], ["Ga", 0.1667, 0.8333, 0.1101], ["Ga", 0.0, 0.0, 0.1101], ["Ga", 0.1667, 0.3333, 0.1101], ["Ga", 0.3333, 0.6667, 0.1101], ["Ga", 0.3333, 0.1667, 0.1101], ["Ga", 0.5, 0.5, 0.1101], ["Ga", 0.6667, 0.8333, 0.1101], ["Ga", 0.5, 0.0, 0.1101], ["Ga", 0.6667, 0.3333, 0.1101], ["Ga", 0.8333, 0.6667, 0.1101], ["Ga", 0.8333, 0.1667, 0.1101], ["N", 0.1667, 0.6667, 0.1237], ["N", 0.3333, 1.0, 0.1237], ["N", 0.1667, 0.1667, 0.1237], ["N", 0.3333, 0.5, 0.1237], ["N", 0.5, 0.8333, 0.1237], ["N", 0.5, 0.3333, 0.1237], ["N", 0.6667, 0.6667, 0.1237], ["N", 0.8333, 1.0, 0.1237], ["N", 0.6667, 0.1667, 0.1237], ["N", 0.8333, 0.5, 0.1237], ["N", 0.0, 0.8333, 0.1237], ["N", 1.0, 0.3333, 0.1237], ["Ga", 0.1667, 0.6667, 0.1652], ["Ga", 0.3333, 1.0, 0.1652], ["Ga", 0.1667, 0.1667, 0.1652], ["Ga", 0.3333, 0.5, 0.1652], ["Ga", 0.5, 0.8333, 0.1652], ["Ga", 0.5, 0.3333, 0.1652], ["Ga", 0.6667, 0.6667, 0.1652], ["Ga", 0.8333, 1.0, 0.1652], ["Ga", 0.6667, 0.1667, 0.1652], ["Ga", 0.8333, 0.5, 0.1652], ["Ga", 0.0, 0.8333, 0.1652], ["Ga", 1.0, 0.3333, 0.1652], ["N", 0.0, 0.5, 0.1787], ["N", 0.1667, 0.8333, 0.1787], ["N", 0.0, 0.0, 0.1787], ["N", 0.1667, 0.3333, 0.1787], ["N", 0.3333, 0.6667, 0.1787], ["N", 0.3333, 0.1667, 0.1787], ["N", 0.5, 0.5, 0.1787], ["N", 0.6667, 0.8333, 0.1787], ["N", 0.5, 0.0, 0.1787], ["N", 0.6667, 0.3333, 0.1787], ["N", 0.8333, 0.6667, 0.1787], ["N", 0.8333, 0.1667, 0.1787], ["Ga", 0.0, 0.5, 0.2202], ["Ga", 0.1667, 0.8333, 0.2202], ["Ga", 0.0, 0.0, 0.2202], ["Ga", 0.1667, 0.3333, 0.2202], ["Ga", 0.3333, 0.6667, 0.2202], ["Ga", 0.3333, 0.1667, 0.2202], ["Ga", 0.5, 0.5, 0.2202], ["Ga", 0.6667, 0.8333, 0.2202], ["Ga", 0.5, 0.0, 0.2202], ["Ga", 0.6667, 0.3333, 0.2202], ["Ga", 0.8333, 0.6667, 0.2202], ["Ga", 0.8333, 0.1667, 0.2202], ["N", 0.1667, 0.6667, 0.2338], ["N", 0.3333, 1.0, 0.2338], ["N", 0.1667, 0.1667, 0.2338], ["N", 0.3333, 0.5, 0.2338], ["N", 0.5, 0.8333, 0.2338], ["N", 0.5, 0.3333, 0.2338], ["N", 0.6667, 0.6667, 0.2338], ["N", 0.8333, 1.0, 0.2338], ["N", 0.6667, 0.1667, 0.2338], ["N", 0.8333, 0.5, 0.2338], ["N", 0.0, 0.8333, 0.2338], ["N", 1.0, 0.3333, 0.2338], ["H", 0.3333, 1.0, 0.2554], ["H", 0.1667, 0.1667, 0.2554], ["H", 0.3333, 0.5, 0.2554], ["H", 0.5, 0.8333, 0.2554], ["H", 0.6667, 0.6667, 0.2554], ["H", 0.6667, 0.1667, 0.2554], ["H", 0.8333, 0.5, 0.2554], ["H", 0.0, 0.8333, 0.2554], ["H", 1.0, 0.3333, 0.2554], ["O", 0.4851, 0.6454, 0.8981], ["O", 0.6415, 0.9687, 0.9163], ["O", 0.5139, 0.526, 0.6301], ["Sc", 0.055, 0.2925, 0.7222], ["Sc", 0.1878, 0.3138, 0.8855], ["Sc", 0.3388, 0.9269, 0.9346], ["O", 0.4557, 0.8172, 0.692], ["O", 0.3884, 0.0696, 0.7993], ["Sc", 0.5142, 0.5542, 0.8626], ["O", 0.1189, 0.3005, 0.6832], ["O", 0.024, 0.2625, 0.8041], ["O", 0.9037, 0.6306, 0.8558], ["Sc", 0.1678, 0.1832, 0.6564], ["Sc", 0.7431, 0.9258, 0.8298], ["O", 0.9394, 0.9994, 0.814], ["O", 0.0653, 0.1958, 0.855], ["O", 0.5895, 0.6549, 0.6749], ["Sc", 0.2635, 0.929, 0.7666], ["Si", 0.876, 0.2398, 0.7925], ["O", 0.7311, 0.7527, 0.8479], ["O", 0.5584, 0.8506, 0.8116], ["O", 0.8997, 0.3277, 0.7645], ["O", 0.641, 0.3421, 0.9625], ["O", 0.2874, 0.783, 0.8061], ["Sc", 0.3305, 0.8224, 0.6573], ["O", 0.2168, 0.1309, 0.6948], ["O", 0.7989, 0.2859, 0.8162], ["Sc", 0.8316, 0.5038, 0.9399], ["Sc", 0.1576, 0.9411, 0.7064], ["Sc", 0.6003, 0.7846, 0.7085], ["O", 0.8289, 0.6737, 0.6352], ["O", 0.848, 0.1862, 0.6369], ["O", 0.4261, 0.6181, 0.7278], ["Si", 0.5106, 0.3504, 0.9473], ["O", 0.3282, 0.6327, 0.9603], ["O", 0.1746, 0.3097, 0.962], ["Sc", 0.5665, 0.0262, 0.8848], ["Sc", 0.0198, 0.3613, 0.6553], ["Sc", 0.6466, 0.4853, 0.6583], ["O", 0.5078, 0.4348, 0.7428], ["O", 0.548, 0.3693, 0.9147], ["O", 0.8244, 0.6456, 0.96], ["Sc", 0.3842, 0.6629, 0.8054], ["Si", 0.9745, 0.4929, 0.7545], ["Sc", 0.156, 0.5908, 0.9333], ["O", 0.0854, 0.9001, 0.7499], ["O", 0.3125, 0.0693, 0.8509], ["O", 0.3747, 0.5894, 0.8439], ["O", 0.5017, 0.4866, 0.9603], ["O", 0.4374, 0.8731, 0.8613], ["O", 0.0011, 0.5068, 0.6334], ["O", 0.4377, 0.0767, 0.9057], ["O", 0.6674, 0.8133, 0.6314], ["Si", 0.9701, 0.5458, 0.8727], ["Si", 0.5324, 0.6708, 0.644], ["O", 0.6085, 0.2072, 0.8604], ["O", 0.2986, 0.7643, 0.9127], ["Sc", 0.9448, 0.8636, 0.7808], ["O", 0.3755, 0.0851, 0.7374], ["O", 0.8572, 0.4961, 0.7356], ["O", 0.7708, 0.9349, 0.6852], ["O", 0.1695, 0.8063, 0.6336], ["Si", 0.7769, 0.0015, 0.7545], ["Si", 0.7632, 0.2454, 0.8491], ["O", 0.6356, 0.9568, 0.7359], ["Sc", 0.7554, 0.1019, 0.6742], ["Si", 0.7795, 0.64, 0.837], ["Si", 0.6558, 0.9848, 0.9495], ["Sc", 0.0011, 0.6621, 0.6593], ["O", 0.3549, 0.2108, 0.9595], ["O", 0.1192, 0.6173, 0.8559], ["O", 0.9734, 0.5702, 0.9067], ["O", 0.335, 0.9718, 0.6838], ["O", 0.3923, 0.6813, 0.6356], ["O", 0.7442, 0.0878, 0.8537], ["Sc", 0.4511, 0.949, 0.8228], ["Si", 0.3945, 0.483, 0.7482], ["O", 0.5125, 0.9846, 0.9617], ["Si", 0.262, 0.0625, 0.8189], ["O", 0.9951, 0.8263, 0.6816], ["O", 0.8169, 0.5126, 0.6775], ["O", 0.8868, 0.2914, 0.6925], ["O", 0.8785, 0.3759, 0.8679], ["Sc", 0.3144, 0.669, 0.8766], ["O", 0.78, 0.8607, 0.7632], ["O", 0.2524, 0.343, 0.7365], ["O", 0.1877, 0.4863, 0.902], ["O", 0.0011, 0.0131, 0.6357], ["O", 0.1322, 0.9073, 0.8076], ["O", 0.1851, 0.8102, 0.9602], ["O", 0.6379, 0.4949, 0.8421], ["O", 0.4898, 0.0017, 0.6357], ["Sc", 0.4923, 0.652, 0.9383], ["O", 0.9203, 0.1101, 0.7394], ["O", 0.3032, 0.8202, 0.7387], ["O", 0.6262, 0.3242, 0.6343], ["O", 0.8678, 0.6935, 0.8075], ["O", 0.079, 0.0334, 0.9627], ["O", 0.7919, 0.1184, 0.9619], ["Sc", 0.4697, 0.9865, 0.7163], ["O", 0.9815, 0.4899, 0.9608], ["Si", 0.063, 0.1602, 0.8222], ["Sc", 0.4734, 0.1556, 0.6589], ["Sc", 0.7522, 0.3636, 0.7044], ["O", 0.5331, 0.3293, 0.6877], ["O", 0.1953, 0.1872, 0.915], ["Sc", 0.3855, 0.2621, 0.7205], ["Si", 0.1859, 0.1816, 0.9484], ["O", 0.0323, 0.5934, 0.7821], ["O", 0.209, 0.1723, 0.8112], ["O", 0.7681, 0.0756, 0.7854], ["O", 0.6403, 0.8341, 0.9613], ["O", 0.1028, 0.4994, 0.7354], ["O", 0.6138, 0.1429, 0.6911], ["Sc", 0.4433, 0.224, 0.8787], ["Sc", 0.8566, 0.8526, 0.6585], ["O", 0.1656, 0.6648, 0.6812], ["Sc", 0.0712, 0.6989, 0.8171], ["Sc", 0.2685, 0.659, 0.7154], ["O", 0.3725, 0.3574, 0.8716], ["O", 0.3246, 0.1717, 0.6351], ["O", 0.3792, 0.5287, 0.7797], ["O", 0.1565, 0.3302, 0.6313]]}, "definitions": "The barrier for holes is the channel's valence edge less the insulator's, and that for electrons is the insulator's conduction edge less the channel's. By our own rule, the glass's valence edge passes over one filled level for every 20 anions, which in oxides usually puts it 0.2 to 0.7 eV under the highest, and with nitrogen can put it further. Its conduction edge passes over up to as many empty levels that are spread over fewer than ten atoms.", "run_times": ["r²SCAN and HSE06 on the channel's crystal (4 atoms): 11 s on 16 vCPUs (Intel Xeon).", "melt, quench and vibrations of the glass with PET-MAD, 6 runs (106 atoms): 912 to 1,011 s each on 4 vCPUs (Intel Xeon).", "r²SCAN relaxation of the glass in the DFT code, 6 runs (106 atoms): 208 to 504 s each on 16 vCPUs (AMD EPYC, Intel Xeon).", "levels of the glass in the DFT code, once with HSE06 and twice with dielectric-dependent PBE0, 6 runs (106 atoms): 251 to 939 s each on 16 vCPUs (AMD EPYC, Intel Xeon).", "melt and quench of the insulator on the channel with PET-MAD, 10 runs (291 atoms): 1,056 to 1,921 s each on 16 vCPUs (AMD EPYC, Intel Xeon).", "r²SCAN relaxation of the stack in the DFT code, 10 runs (381 atoms): 415 to 1,038 s each on 16 vCPUs (AMD EPYC, Intel Xeon)."]}